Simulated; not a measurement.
{"formula": "ZnAlPSe", "space_group": "R3m", "property": "point defect", "of": {"defect": "P vacancy"}, "method": {"name": "HSE06 supercell at one k-point, with the atoms held where r²SCAN left them after a search in PBEsol, and corrected for its size", "program": "VASP 6.6.1, with our DFT code for the band gap and the permittivities, and pydefect 0.10.1 for the correction", "known_error": "Seven anion vacancies' levels were 0.5 eV from measured ones on average."}, "notes": ["Charges from +3 to −3 were calculated, in a supercell of 48 atoms whose images lie 10.4 Å apart. There, at one mean-value k-point, away from Γ, VASP relaxed 20 defect structures with PBEsol, and then, with r²SCAN, the best at each charge that the defect held. A relaxation stops, often at its first step in the second functional, once it is predicted to gain under 4 meV more in the first or 8 meV in the second, and that gain is counted. One that runs out of steps may have up to 50 meV left. The size correction (after Kumagai and Oba) uses a static permittivity of 9.4 to 9.6 by axis.", "The remaining notes are on the crystal's structure and ground state.", "The gap in r²SCAN is typically 20 to 30% too narrow, by our tests."], "caution": "Some of these results are doubtful; see the notes after them.", "values": {"host_band_gap_eV": 2.91, "stable_charges": [3, 1, 0, -1, -2, -3], "further_charges_may_be_stable": true, "transition_levels": [{"charges": "+3/+1", "above_valence_band_eV": 0.71, "below_conduction_band_eV": 2.21}, {"charges": "+1/0", "above_valence_band_eV": 1.55, "below_conduction_band_eV": 1.36}, {"charges": "0/-1", "above_valence_band_eV": 1.62, "below_conduction_band_eV": 1.29}, {"charges": "-1/-2", "above_valence_band_eV": 2.25, "below_conduction_band_eV": 0.66}, {"charges": "-2/-3", "above_valence_band_eV": 2.74, "below_conduction_band_eV": 0.17}]}, "structure": {"cell": {"a": 3.924, "c": 19.337}, "sites": [["Zn", "3a", 0, 0, 0], ["Al", "3a", 0, 0, 0.4908], ["P", "3a", 0, 0, 0.1207], ["Se", "3a", 0, 0, 0.617]], "relaxed_in": "r²SCAN", "starting_structure": "a calculated one, made by putting other elements into a structure from the Materials Project or the Crystallography Open Database and relaxing it with the learned potential PET-OMat"}, "ground_state": {"method": "r²SCAN", "program": "our DFT code", "energy_above_hull_meV_per_atom": 9, "magnetic_order": "none"}, "notes_on_the_results": {"notes": ["VASP then ran HSE06 on seven of the defect's structures and on the perfect cell, with the atoms held. Those are the states that were stable in r²SCAN or might become so, and the hybrid hasn't tested any other charge. The valence-band top is the perfect cell's highest level, moved by r²SCAN's step from its k-point to the true top, and the gap of 2.9 eV is HSE06's by our DFT code.", "As the Fermi level rises through the gap, the defect's charge goes from +3 to +1, then 0, then −1, then −2, then −3. (+3/+1) lies 0.71 eV above the valence-band top and 2.21 eV below the conduction-band bottom. It takes more than one electron at once (negative U), and there the charge +2 lies 0.21 eV higher. (+1/0) lies 1.55 eV above the valence-band top and 1.36 eV below the conduction-band bottom. (0/−1) lies 1.62 eV above the valence-band top and 1.29 eV below the conduction-band bottom. (−1/−2) lies 2.25 eV above the valence-band top and 0.66 eV below the conduction-band bottom. (−2/−3) lies 2.74 eV above the valence-band top and 0.17 eV below the conduction-band bottom.", "Counting from the valence-band top, the study from r²SCAN's energies, in the same gap, has (+3/+1) at 0.67 eV; (+1/0) at 1.48 eV; (0/−1) at 1.67 eV; (−1/−2) at 2.07 eV; (−2/−3) at 2.76 eV.", "At a charge of +3, its nearest Zn (at first 2.33 Å away) moves about 0.7 Å outwards, and its 3 nearest Al (at first 2.37 Å away) move about 0.65 Å outwards. At a charge of +1, its nearest Zn (at first 2.33 Å away) moves about 0.65 Å inwards, and its 3 nearest Al (at first 2.37 Å away) move by up to 0.3 Å outwards and 0.2 Å inwards. At a charge of 0, with one unpaired electron and 60% of the atoms' spin on two Al and one Zn, one Zn atom nearby moves 1.1 Å towards the site, and then has 3 Se at 2.70 to 2.93 Å and 2 Al at 2.83 Å. At a charge of −1, one Zn atom nearby moves 1.0 Å towards the site, and then has 1 Al at 2.56 Å and 2 Se at 2.60 Å. At a charge of −2, with one unpaired electron and 54% of the atoms' spin on one Zn and one Al, one Zn atom nearby moves 2.2 Å, into the empty site, and then has 3 Al at 2.40 to 2.50 Å.", "That near the conduction-band bottom, and at so high a charge, (−2/−3) may not lie in the gap at all, given the error of the correction for the cell's size.", "At a charge of −2 it has in effect become Zn on P's site beside a vacancy of Zn. No barrier to that change was calculated, so a plain vacancy may persist, with other levels. Only the nearest neighbours are listed, so longer bonds may be left out.", "The study in r²SCAN has these doubts, which the hybrid hasn't tested. With the Fermi level at the valence-band top, Se on P's site and a distant vacancy of Se together cost 1.9 eV less, so there this vacancy may turn into such a pair.", "The charge 0 is stable by only 0.04 eV, which is within this method's error, so it may not be stable at all. HSE06 often makes so wide a gap too narrow, by a few tenths of an eV or, in the widest, by over 2 eV, so levels may lie further from one edge or both than is given, and one just inside the true gap may be missed."]}, "run_times": {"this_property": ["Our DFT code, r²SCAN single point (4 atoms, 108 k-points): 4 s on 4 vCPUs (Intel Xeon 6975P-C).", "Our DFT code, HSE06 single point (4 atoms, 108 k-points): 13 s on 16 vCPUs (AMD EPYC).", "Our DFT code, r²SCAN single point with band energies (4 atoms, 256 k-points, bands at 4 k-points): 7 s on 4 vCPUs (AMD EPYC).", "Our DFT code, r²SCAN DFPT Γ-point phonons, permittivity and Born charges with their ground state (4 atoms, 196 k-points, further k-points of its own for the field's response): 34 s on 4 vCPUs (AMD EPYC).", "pydefect, finite-size charge corrections, 29 runs: 2 to 3 s each on 4 vCPUs (AMD EPYC), summing to 63 s.", "Its runs, timed or not, include those on the perfect crystal, and the semilocal search for the defect's structures."]}}